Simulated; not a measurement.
{"step": "HfCp2(NH)* + H* → HfCp(NH)* + CpH*", "abbreviations": {"CpH": "cyclopentadiene, C5H6", "Cp": "cyclopentadienyl, C5H5"}, "face": "HfN(100)", "about": "Part of a network of reactions for the thermal atomic layer deposition of HfN on itself. The slab was cut from the crystal at rev-vdW-DF2's lattice (a = 4.529 Å), and is 6.9 Å thick, with its lowest 50% of atoms held and Hf and N outermost. In rev-vdW-DF2 it had the lowest surface energy of 6 endings with the film's own formula, of 6 low-index faces that aren't polar, each in its smallest cell. In rev-vdW-DF2's tests of this slab with Cl, CO and an adatom, a finer k-mesh than the energies' moved an energy of adsorption by up to 0.02 eV (1.1%), a wider cell (where the site was the same) by 0.01 eV (0.6%), and more held layers by 0.07 eV (3.0%), where the percentages are of those energies' mean size. Its low work function can bring the program's warning of density in the vacuum, but 7.5 Å more vacuum moved the energies of NH₃, NH₂ and Br by at most 0.001 eV (0.1% of their binding). Vibrations are taken on a rigid slab, so by the reduced mass the stretch of a bond to one of its N, other than H's, can be a quarter or more too low.", "method": "Plane-wave PAW DFT in our DFT code. rev-vdW-DF2 made the structures and vibrations, from starts that learned potentials proposed, and r²SCAN+rVV10, optB88-vdW and RPBE are single points on those structures. optB88-vdW is close kin to rev-vdW-DF2, so their agreement shows little, and RPBE has no dispersion, so it binds large fragments too weakly. A star marks what is adsorbed. Each fragment is alone in its cell on a clean face, where a film that grows is crowded and rough. Energies are electronic, with no zero-point energy unless they say so. The slab is Hf60N60, with its lowest 60 atoms held, in a cell of 1.54 nm² by 27.5 Å, with a dipole correction. Its k-mesh is 2×2 shifted for structures and 3×3 shifted for energies, which are extrapolated from a Gaussian smearing of 0.2 eV. Each energy had a search for lower electronic states. rev-vdW-DF2's also tested for a magnet, and the other methods have spin only where it found one. Wavenumbers are with the slab held still, so by the reduced mass the stretch of a bond to one of its atoms is too low, by up to about half where that atom is much the lighter. Reactants and products are each at their lowest found, and apart, from runs that aren't among those timed here. Atoms count as bonded within 1.22 times the sum of their covalent radii plus 0.1 Å, and hollows of different stacking aren't told apart.", "search": "The learned potential PET-MAD began 64 scans, and refined the lowest. Another learned potential climbed from 32 copies of the lowest tops. A second search began from a low pose of HfCp2(NH)* that DFT had relaxed. DFT tried 3 of the lowest paths, and a lower one may exist. Moves between sites and conformers are taken to be faster than the step. One calculator jumped between all these structures, which is the likely cause of any warning on its trajectory's energy.", "known_errors": ["Against 15 barriers of small molecules on Ru, Rh, Ir and NiAl, derived from measurements (three are those of functionals that match molecular beams, one of them RPBE), the mean absolute error was 0.41 eV (46% of the mean size) in rev-vdW-DF2, 0.50 (55%) in r²SCAN+rVV10, 0.35 (39%) in optB88-vdW and 0.16 (18%) in RPBE. On average rev-vdW-DF2 put the 7 from the gas 0.56 eV (77%) too low, the 5 splittings on the surface 0.29 eV (31%) too low and the 3 recombinations 0.28 eV (22%) too high. In rev-vdW-DF2, 29 differences between them of over 0.2 eV (0.87 on average) were 58% off, and 86% had the right sign. So rev-vdW-DF2 missed our pass mark (0.2 eV and 25%, with differences under 50% off and 85% right in sign). RPBE met it. Trends between faces are barely tested. No measured case had a halogen, a precursor or a large ligand, or was on Mo or a silicide.", "In all 26 whole reactions that were checked against tabulated enthalpies (of metal halides, carbonyls and RuO₄), all four methods put the way from the gaseous precursor to the film too far uphill, by a mean 1.6 to 1.9 eV a molecule (47% to 57% of the mean size). Their spread doesn't show this error, and how it's shared among the steps is unknown.", "A random 162 steps were searched again on PET-MAD alone, about three times as hard and from another seed. In rev-vdW-DF2 its top was over 0.1 eV lower (about 14% of a typical barrier) in 24, and that much higher in 11. Only 10 of the lower ones were converged saddles that lead to the products, and those were at most 0.5 eV lower.", "As a test of the program alone, VASP made r²SCAN+rVV10 single points on the same structures for 1099 steps of smaller fragments without spin. Its barriers differed from our DFT code's by a mean 0.004 eV (0.6% of their mean size), and by at most 0.03."], "outcome": "The top is a saddle that was converged on DFT's forces, with a negative curvature along its mode. DFT relaxations from its two sides gave the structures before and after it. Those could stop at 0.05 eV/Å, so either may be a shelf and no true minimum. It's the highest point of a path of several stages, not all of which DFT followed.", "reaction_energy_eV": {"rev-vdW-DF2": 0.4, "r²SCAN+rVV10": 0.37, "optB88-vdW": 0.36, "RPBE": 0.18, "range": "0.22 eV, 67% of their mean size (0.04 eV without RPBE)", "signs": "agree"}, "in_rev-vdW-DF2": {"apart": {"HfCp2(NH)*": "Hf to 4 Hf and 1 N; C to 1 Hf (×3); N to 1 Hf", "H*": "H to 1 Hf", "HfCp(NH)*": "Hf to 4 Hf and 1 N; C to 1 Hf; N to 1 Hf", "CpH*": "C to 1 Hf (×4); H to 1 Hf"}, "along_the_path": {"before": {"eV_against_the_top_on_the_structures_mesh": -1.4, "parting_Hf1–C2_Å": 2.4, "forming_C6–H24_Å": 5.41, "bonded": "Hf to 4 Hf and 1 N; C to 1 Hf (×2); H to 1 Hf (×2); N to 1 Hf"}, "top": {"eV_against_the_top_on_the_structures_mesh": 0.0, "parting_Hf1–C2_Å": 2.43, "forming_C6–H24_Å": 1.71, "bonded": "Hf to 4 Hf and 1 N; C to 1 Hf; H to 1 Hf (×2); C to 2 Hf; N to 1 Hf"}, "after": {"eV_against_the_top_on_the_structures_mesh": -0.85, "parting_Hf1–C2_Å": 2.44, "forming_C6–H24_Å": 1.12, "bonded": "Hf to 4 Hf and 1 N; C to 1 Hf; H to 1 Hf; C to 2 Hf; N to 1 Hf"}}, "at_the_top": {"bonds_to_the_slab_Å": {"Hf1–N(s)": [2.21], "Hf1–Hf(s)": [3.07, 3.07, 3.38, 3.5], "C2–Hf(s)": [2.48], "H3–Hf(s)": [2.03], "C4–Hf(s)": [2.52, 2.85], "N22–Hf(s)": [2.12], "H24–Hf(s)": [2.1]}, "own_bonds_Å": {"Hf1–C2": 2.43, "C2–H3": 1.17, "C2–C4": 1.55, "C4–C6": 1.45, "C6–C8": 1.45, "C2–C10": 1.5, "C8–C10": 1.36, "Hf1–C12": 2.56, "Hf1–C14": 2.54, "C12–C14": 1.42, "Hf1–C16": 2.49, "C14–C16": 1.44, "Hf1–C18": 2.48, "C16–C18": 1.43, "Hf1–C20": 2.53, "C12–C20": 1.42, "C18–C20": 1.42, "Hf1–N22": 2.0}, "bader_charge_e": -1.19, "bader_charges_e": {"Hf1": 1.88, "C2": -0.48, "C4": -0.3, "C6": -0.02, "C8": -0.03, "C10": -0.06, "C12": -0.13, "C14": -0.22, "C16": -0.21, "C18": -0.15, "C20": -0.15, "N22": -1.44}, "work_function_eV": {"clean": 2.87, "with_it": 2.96}, "d_band_centre_of_the_bonded_atoms_when_clean_eV": 1.44, "largest_move_of_a_slab_atom_Å": 0.24, "structure_Å": "Hf1 0.00 0.00 2.25; C2 2.02 -1.34 2.40; H3 1.83 -2.23 1.66; C4 3.44 -0.78 2.15; H5 3.54 0.31 2.25; C6 4.35 -1.58 2.93; H7 5.34 -1.21 3.21; C8 3.58 -2.43 3.81; H9 4.01 -3.11 4.55; C10 2.25 -2.29 3.55; H11 1.46 -2.88 4.00; C12 -1.07 -1.65 3.89; H13 -0.66 -2.64 4.03; C14 -2.07 -1.31 2.94; H15 -2.65 -2.02 2.34; C16 -2.34 0.09 3.08; H17 -3.16 0.63 2.59; C18 -1.51 0.59 4.12; H19 -1.48 1.62 4.47; C20 -0.72 -0.48 4.62; H21 0.03 -0.42 5.41; N22 0.81 1.83 2.21; H23 0.99 2.55 2.91; H24 5.08 -2.78 1.95; Hf(s) 0.86 2.02 0.10; Hf(s) 1.67 -1.16 -0.05; Hf(s) -2.30 1.23 -0.09; Hf(s) -1.50 -1.93 -0.09; N(s) -0.30 0.05 0.06; Hf(s) 4.66 -0.36 -0.01; Hf(s) 5.49 -3.45 0.00"}}, "notes": ["Whatever has over nine atoms other than H is in a wider cell than the rest. Each energy is taken against its own cell's clean slab."], "doubts": ["Some of these results are doubtful; see the notes after them."], "notes_on_the_results": {"doubts": ["HfCp2(NH)* has a ring that lies on the slab, and holds its Hf by only one carbon, so it's well on the way to splitting."]}, "run_times": ["a search for a fragment's poses with the learned potential PET-MAD (143 atoms): 1,358 s on 16 vCPUs (AMD EPYC).", "a search for a step's saddles with the learned potential PET-MAD, 2 runs (144 atoms): 5,692 to 8,478 s each on 16 vCPUs (AMD EPYC, Intel Xeon).", "rev-vdW-DF2 search for a saddle and its ends in our DFT code, with the learned potential PET-MAD choosing the steps, 2 runs (144 atoms): 4,876 to 15,652 s each on 16 vCPUs (AMD EPYC, Intel Xeon).", "rev-vdW-DF2 relaxation of a slab in our DFT code (120 atoms): 125 s on 16 vCPUs (AMD EPYC).", "a run of our DFT code that needed more memory, 2 runs (120 to 144 atoms): 269 to 345 s each on 16 vCPUs (AMD EPYC).", "rev-vdW-DF2 single point on a slab in our DFT code, with a search for lower electronic states, 2 runs (120 to 144 atoms): 579 to 1,102 s each on 32 vCPUs (AMD EPYC, Intel Xeon).", "r²SCAN+rVV10 single point on a slab in our DFT code, with a search for lower electronic states, 2 runs (120 to 144 atoms): 637 to 994 s each on 16 vCPUs (AMD EPYC, Intel Xeon).", "optB88-vdW single point on a slab in our DFT code, with a search for lower electronic states, 2 runs (120 to 144 atoms): 226 to 323 s each on 16 vCPUs (AMD EPYC, Intel Xeon).", "RPBE single point on a slab in our DFT code, with a search for lower electronic states, 2 runs (120 to 144 atoms): 199 to 226 s each on 16 vCPUs (AMD EPYC, Intel Xeon).", "rev-vdW-DF2 single point on a slab in our DFT code, with a search for lower electronic states (120 atoms): 122 s on 16 vCPUs (AMD EPYC).", "searches for saddles and their ends with a learned potential, and not DFT (144 atoms): 35 s on one shared H100.", "rev-vdW-DF2 relaxation of a held top in our DFT code, with the learned potential PET-MAD choosing the steps (144 atoms): 272 s on 16 vCPUs (Intel Xeon).", "rev-vdW-DF2 force constants of an adsorbate by finite differences in our DFT code, 4 runs (144 atoms): 1,830 to 3,361 s each on 16 vCPUs (AMD EPYC, Intel Xeon)."]}